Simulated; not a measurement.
{"formula": "Ag2ZnIn", "space_group": "P4/mmm", "property": "plasma frequency and Fermi velocity", "method": {"name": "r²SCAN", "program": "The DFT code and BoltzTraP2 26.3.1", "known_error": "In our tests on 28 metals, its plasma frequencies missed the measured ones by 13% in the median and were mostly too high, most of all in the magnets Fe and FeSn, at 1.7 and 2.6 times the measured."}, "notes": ["BoltzTraP2 interpolated the bands from 256 irreducible k-points. The sums over the Fermi surface are at 300 K, without spin–orbit coupling. The plasma frequency is Drude's, unscreened. All electrons are taken to have one mean free path λ, which isn't calculated. Correlations that make electrons heavier are left out."], "values": {"plasma_frequency_eV": 7.43, "rms_fermi_velocity_1e5_m_per_s": 13.6, "resistivity_times_mean_free_path_1e-16_ohm_m2": 12.8, "lowest_plasma_frequency_eV": 6.24, "highest_plasma_frequency_eV": 7.95, "resistivity_times_mean_free_path_along_best_axis_1e-16_ohm_m2": 11.5, "resistivity_times_mean_free_path_along_worst_axis_1e-16_ohm_m2": 16.6}, "structure": {"cell": {"a": 3.241, "c": 6.79}, "sites": [["Ag", "2g", 0, 0, 0.2164], ["Zn", "1c", 0.5, 0.5, 0], ["In", "1d", 0.5, 0.5, 0.5]], "relaxed_in": "r²SCAN", "starting_structure": "a calculated one from the Alexandria database"}, "ground_state": {"method": "r²SCAN", "program": "dft", "energy_above_hull_meV_per_atom": 53, "magnetic_order": "none"}, "notes_on_the_results": {"notes": ["The plasma frequency is 7.95 eV in the ab plane and 6.24 along c, with a root mean square of 7.43. On their own k-mesh, these sums have 0.20 states per eV and atom at the Fermi level.", "The resistivity times λ is 11.5 × 10⁻¹⁶ Ω m² in the ab plane and 16.6 along c, with a harmonic mean of 12.8."]}, "run_times": {"this_property": ["r²SCAN single point with band energies, 3 runs (4 atoms, 576 k-points): from 8 s (bands at 108 k-points) to 13 s (bands at 320 k-points) on 4 vCPUs (AMD EPYC), summing to 34 s.", "BoltzTraP2, band interpolation and Boltzmann transport, 2 runs (4 atoms, 3 bands): 8 s (108 irreducible k-points) and 10 s (256 irreducible k-points) on 4 vCPUs (AMD EPYC).", "Together these used 3.5 vCPU-minutes."]}}